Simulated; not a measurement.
{"formula": "SrCa2ZnO4", "space_group": "Cmcm", "property": "relaxed structure and formation energy", "method": {"name": "r²SCAN", "program": "dft", "known_error": "On oxides and halides in our tests, it missed measured formation enthalpies by 0.07 eV per atom and volumes by 1% on average. Its competing phases and elements may have used any of our builds. Put on one zero, their energies agreed within 0.13 meV per atom in nine of ten, but about one magnetic run in fifty ended in another state."}, "notes": ["A learned potential took the relaxation's first steps, and DFT finished it. No distortion of lower symmetry was looked for, except any that an order of spins or orbitals brings, so the crystal may be unstable against one.", "The hull is built from a list of measured and predicted phases of these elements, in the same method. Most of those were relaxed by a learned potential and then loosely by DFT, which in a few left the potential's cell as it was.", "A label such as O1 counts that element's sites, in the structure's order.", "The formation energy is relative to fcc Sr (ferromagnetic in r²SCAN, unlike the real metal; the moments lower that metal by about 8 meV per Sr atom), fcc Ca, hcp Zn and O₂ molecules.", "Our list of phases has no other structure of this formula, so none was compared.", "The gap in r²SCAN is typically 20 to 30% too narrow, by our tests."], "values": {"formation_energy_eV_per_atom": -2.733, "energy_above_hull_meV_per_atom": 38, "cohesive_energy_eV_per_atom": 5.08, "band_gap_eV": 3.65, "gap_is_direct": true, "least_direct_gap_eV": 3.65, "density_g_per_cm3": 4.38, "volume_Å3_per_atom": 14.08, "magnetic_order": "none", "dimensions_of_bonding": 3, "is_polar": false, "nearest_neighbours_Å": {"Zn–O": 1.94, "Ca–O": 2.28, "Sr–O": 2.6}, "neighbours": {"Sr": "8 O (2 at 2.60, 4 at 2.66 and 2 at 3.19 Å) and 3 Zn (1 at 3.06 and 2 at 3.14 Å) [1 more O at 3.73 Å]", "Ca": "6 O at 2.28 to 2.54 Å [CaO₆ octahedron, uneven bonds, angles 81 to 99°]", "Zn": "4 O (2 at 1.94 and 2 at 2.01 Å) [ZnO₄ tetrahedron, angles 100 to 115°]", "O1": "4 Ca at 2.30 Å and 2 Sr at 3.19 Å", "O2": "2 Zn at 2.01 Å (115° apart), 2 Ca at 2.54 Å and 2 Sr at 2.60 Å", "O3": "1 Zn at 1.94 Å, 3 Ca (1 at 2.28 and 2 at 2.46 Å) and 2 Sr at 2.66 Å"}, "shortest_distances_of_other_pairs_Å": {"Ca–Zn": 2.96, "Ca–Ca": 3.13, "Sr–Sr": 3.38, "Zn–Zn": 3.38, "Sr–Ca": 3.81}, "lowest_mixture_of_other_formulas": [{"formula": "CaO", "space_group": "Fm-3m", "share_of_atoms": 0.5, "formation_energy_eV_per_atom": -3.219, "structure_is_from": "the Materials Project"}, {"formula": "SrZnO2", "space_group": "Pnma", "share_of_atoms": 0.5, "formation_energy_eV_per_atom": -2.323, "structure_is_from": "the Materials Project"}], "energy_above_that_mixture_meV_per_atom": 38}, "structure": {"cell": {"a": 3.381, "b": 11.418, "c": 11.669}, "sites": [["Sr", "4c", 0, 0.1123, 0.25], ["Ca", "8f", 0, 0.3701, 0.0433], ["Zn", "4c", 0, 0.8446, 0.25], ["O", "4a", 0, 0, 0], ["O", "4c", 0, 0.4393, 0.25], ["O", "8f", 0, 0.2638, 0.6225]], "relaxed_in": "r²SCAN", "before_relaxation": {"source": "a calculated one from the Alexandria database", "space_group": "Cmcm", "cell": {"a": 3.41, "b": 11.552, "c": 11.823}, "sites": [["Sr", "4c", 0, 0.1128, 0.25], ["Ca", "8f", 0, 0.3706, 0.0425], ["Zn", "4c", 0, 0.8448, 0.25], ["O", "4a", 0, 0, 0], ["O", "4c", 0, 0.4413, 0.25], ["O", "8f", 0, 0.2641, 0.6224]]}}, "notes_on_the_results": {"notes": ["Through its 8 O, Sr shares faces with 2 Sr, edges with 10 Ca and 3 Zn, and corners with 2 Sr, 4 Ca and 2 Zn. Through its 6 O, Ca shares edges with 5 Sr, 5 Ca and 2 Zn, and corners with 2 Sr, 3 Ca (Ca–O–Ca 144 to 180°) and 1 Zn. Through its 4 O, Zn shares edges with 3 Sr and 4 Ca, and corners with 2 Sr, 2 Ca and 2 Zn (Zn–O–Zn 115°).", "No moments survive from a start with parallel spins.", "The band gap is direct, at Γ."]}, "run_times": {"relaxation_and_ground_state": ["The learned potential PET-MAD, first guess at the structure, which DFT may not use (16 atoms): 14 s on 4 vCPUs (AMD EPYC).", "r²SCAN single point, 2 runs (16 atoms): 19 s (48 k-points, spin-polarised) and 23 s (192 k-points) on 4 vCPUs (AMD EPYC).", "r²SCAN relaxation (16 atoms, 48 k-points, 5 steps): 19 s on 4 vCPUs (AMD EPYC).", "r²SCAN single point with band energies (16 atoms, 48 k-points, bands at 70 k-points): 9 s on 16 vCPUs (AMD EPYC).", "r²SCAN single point with band energies (16 atoms, 48 k-points, bands at 4 k-points): 9 s on 4 vCPUs (AMD EPYC).", "Together these used 8.0 vCPU-minutes."]}}